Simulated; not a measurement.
{"formula": "Hf5Mn4Zn", "space_group": "P4/mmm", "property": "orbital make-up of the electronic states", "method": {"name": "r²SCAN, with Löwdin's projections of the states", "program": "our DFT code", "known_error": "In our tests on 61 crystals, our DFT code and VASP agreed within 0.05 eV on a centre and 1 point on a share nine times in ten, but another choice of orbitals often changes a share by 10 to 60% of itself, and typically moves a centre by 0.1 eV, or by 0.3 for an early metal's d and 0.7 for a metal's p."}, "notes": ["Our DFT code projects the states on free atoms' orbitals, made orthogonal by Löwdin's method, and our own script averages over energy, so counts and shares are approximate.", "A shell's centre is the mean energy of the middle 80% of its filled states, over all its element's atoms, and its marks are the means around their 10% and 90% points. Its count includes its share of the bonds, so a formally empty shell has one too.", "In our tests against measurement (in arXiv:1505.05245 and arXiv:2007.11150), r²SCAN put the d states of Zn and Cd 1.6 to 3.2 eV too high.", "Energies are from the Fermi level, and states are counted down to −12 eV, or −17 for Hf 5d and Zn 3d. A shell may have gaps between its marks, so its centre is a mean and needn't be a level. Weight in a distant band can pull a mark far out, and the centre too.", "Densities of states are of both spins, and are converged to about 5%, except beside narrow peaks and in dips. Those at the Fermi level are averaged over about 0.1 eV, so beside a steep edge they take in its tail.", "The rest of the states lies in shells that aren't named, such as most elements' outer s, or in no orbital, as between the atoms. Most metals' empty p shells aren't projected on, so their neighbours' counts and shares take in part of that weight.", "These states are calculated without spin–orbit coupling, which would split Hf 5d.", "The remaining notes are on the crystal's structure and ground state.", "r²SCAN can give a metal moments that are too large, or that the real one lacks, and can choose the wrong order.", "r²SCAN's large moments on Mn made several metals' volumes over 5% too large in our tests."], "caution": "The crystal's structure or ground state is in some doubt; see the notes after the results.", "structure": {"cell": {"a": 3.19, "c": 16.803}, "sites": [["Hf", "1a", 0, 0, 0], ["Hf", "2g", 0, 0, 0.2147], ["Hf", "2g", 0, 0, 0.3951], ["Mn", "2h", 0.5, 0.5, 0.1083], ["Mn", "2h", 0.5, 0.5, 0.3064], ["Zn", "1d", 0.5, 0.5, 0.5]], "relaxed_in": "r²SCAN", "starting_structure": "a calculated one from the Alexandria database"}, "values": {"filled_shells": {"Hf 5d": {"electrons_per_atom": 3.3, "centre_eV": -2.02, "lower_mark_eV": -4.1, "upper_mark_eV": -0.5}, "Mn 3d": {"electrons_per_atom": 5.8, "centre_eV": -1.9, "lower_mark_eV": -3.5, "upper_mark_eV": -0.5}, "Zn 3d": {"electrons_per_atom": 9.9, "centre_eV": -7.29, "lower_mark_eV": -7.5, "upper_mark_eV": -7.1}}, "states_at_the_fermi_level_per_eV_per_atom": 0.86, "mean_states_per_eV_per_atom_in_ranges_from_the_fermi_level": {"−1.5 to 0 eV": 1.25, "−0.3 to 0 eV": 0.92, "0 to 0.3 eV": 0.78, "0 to 1.5 eV": 0.67}, "shares_at_the_fermi_level_percent": {"Mn 3d": 41, "Hf 5d": 39, "the rest": 20}, "states_at_the_fermi_level_per_eV_per_atom_of_its_element": {"Hf 5d": 0.68, "Mn 3d": 0.87, "Zn 3d": 0.019}}, "ground_state": {"method": "r²SCAN", "program": "our DFT code", "energy_above_hull_meV_per_atom": 111, "magnetic_order": "ferromagnetic", "kind_of_order_is_decided_in_this_method": false}, "notes_on_the_results": {"notes": ["Within 1.5 eV of the Fermi level the density of states, per eV and atom and averaged over about 0.1 eV, is highest (1.57) at −1.20 eV. It stays above half of that from −1.78 to +0.18 eV, which reaches beyond those 1.5 eV. Within 1.5 eV of the Fermi level it is lowest (0.50) at +0.65 eV.", "The remaining notes are on the crystal's structure and ground state.", "The magnetic order is undecided, since the lowest states are too close to rank with confidence."]}, "run_times": {"this_property": ["Our DFT code, r²SCAN single point with density of states (10 atoms, 363 k-points, 1,764-point k-mesh for the density of states, spin-polarised): 2.6 min on 16 vCPUs (Intel Xeon)."]}}